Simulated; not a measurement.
{"formula": "Fr2AgNiF6", "space_group": "I4/mmm", "property": "relaxed structure and formation energy", "method": {"name": "r²SCAN+U (U = 2.4 eV on Ni)", "program": "dft", "known_error": "On oxides and halides with a U in our tests, it missed measured formation enthalpies by 0.03 eV per atom and volumes by 1% on average."}, "notes": ["DFT took every step of the relaxation. No distortion of lower symmetry was looked for, except any that an order of spins or orbitals brings, so the crystal may be unstable against one.", "The values with spin–orbit coupling rest on a further run, with no atom moved and the spins started along c. All the others leave it out.", "The hull is built from a list of measured and predicted phases of these elements, in the same method. Most of those were relaxed by a learned potential and then loosely by DFT, which in a few left the potential's cell as it was.", "The energies of the metals with a U, and of O₂, F₂ and Cl₂, each have a shift that is fitted to measured formation enthalpies.", "In our tests on fluorides of Cr and Co, the method favoured the metal's higher valence by about 0.2 eV per metal atom, which bears on the energy above the hull.", "A label such as F1 counts that element's sites, in the structure's order.", "Our list of phases has no other structure of this formula, so none was compared.", "Nearly all the compounds of Fr from which the hull is built are copies of like elements' compounds, so a missing competing phase is likelier than usual.", "Francium has no stable isotope, so this crystal is radioactive.", "r²SCAN+U can choose the wrong magnetic order, or give one to a crystal that really has none."], "caution": "Some of these results are doubtful; see the notes after them.", "values": {"formation_energy_eV_per_atom": -2.291, "energy_above_hull_meV_per_atom": 30, "band_gap_eV": 0.67, "gap_is_direct": false, "least_direct_gap_eV": 0.83, "density_g_per_cm3": 6.96, "volume_Å3_per_atom": 17.33, "magnetic_order": "ferrimagnetic", "kind_of_order_is_decided_in_this_method": false, "net_moment_μB_per_formula_unit": 1.0, "formation_energy_with_spin_orbit_eV_per_atom": -2.293, "band_gap_with_spin_orbit_eV": 0.66, "dimensions_of_bonding": 3, "is_polar": false, "nearest_neighbours_Å": {"Ni–F": 1.93, "Ag–F": 2.14, "Fr–F": 3.02}, "neighbours": {"Fr": "12 F (4 at 3.02 and 8 at 3.23 Å) [distorted FrF₁₂ cuboctahedron]", "Ag": "4 F at 2.14 Å [AgF₄ square]", "Ni": "6 F (2 at 1.93 and 4 at 2.07 Å) [NiF₆ octahedron]", "F1": "1 Ni at 1.93 Å and 4 Fr at 3.02 Å", "F2": "1 Ni at 2.07 Å, 1 Ag at 2.14 Å (Ni–F–Ag 180°) and 4 Fr at 3.23 Å"}, "shortest_distances_of_other_pairs_Å": {"Fr–Ag": 3.85, "Fr–Ni": 3.85}, "lowest_mixture_of_other_formulas": [{"formula": "FrAgF3", "space_group": "I4/mcm", "share_of_atoms": 0.5, "formation_energy_eV_per_atom": -2.056, "structure_is_by_analogy": true}, {"formula": "FrNiF3", "space_group": "P6_3/mmc", "share_of_atoms": 0.5, "formation_energy_eV_per_atom": -2.586, "structure_is_by_analogy": true}], "energy_above_that_mixture_meV_per_atom": 30}, "structure": {"cell": {"a": 5.956, "c": 9.771}, "sites": [["Fr", "4d", 0, 0.5, 0.25], ["Ag", "2a", 0, 0, 0], ["Ni", "2b", 0, 0, 0.5], ["F", "4e", 0, 0, 0.3029], ["F", "8h", 0.2538, 0.2538, 0]], "relaxed_in": "r²SCAN+U (U = 2.4 eV on Ni)", "before_relaxation": {"source": "a guess, made by putting other elements into a known structure and scaling its cell", "space_group": "Fm-3m", "cell": {"a": 8.726}, "sites": [["Fr", "8c", 0.25, 0.25, 0.25], ["Ag", "4a", 0, 0, 0], ["Ni", "4b", 0.5, 0.5, 0.5], ["F", "24e", 0.2748, 0, 0]]}}, "notes_on_the_results": {"notes": ["The crystal's relaxation began in space group Fm-3m with 10 atoms in the primitive cell, and didn't keep that symmetry.", "Through its 4 F, Ag shares corners with 4 Ni. Through its 6 F, Ni shares corners with 4 Ag. That count leaves out Fr.", "The formation energy is relative to bcc Fr (a calculated form, as the solid has never been made), fcc Ag, Ni's fitted energy and F₂'s fitted energy.", "The magnetic order is undecided, since the lowest states are too close to rank with confidence.", "The gap depends on the order: in r²SCAN+U and on the same k-points, another state, with opposed spins and no net moment, has a gap that is 0.22 eV wider.", "Occupations of the d shells' natural orbitals, out of 1 for each spin, with U = 2.4 eV on Ni: Ni, majority 1.00 × 3, 0.97, 0.95 and minority 1.00 × 3, 0.13, 0.09.", "The band gap is indirect, from Γ to the zone-boundary point k = (0.5, 0, 0.5). Both edges of the gap belong to the majority spin. The least direct gap within one spin lies at a point near k = (0.44, 0, 0). Here k is in the reciprocal axes of the conventional cell.", "The crystal has moments on Ag, which has no U, and in our tests on such compounds the gap in r²SCAN+U was typically a third of HSE06's."]}, "run_times": {"relaxation_and_ground_state": ["r²SCAN+U single point, 21 runs: from 11 s (10 atoms, 5×5×5 k-mesh, light settings) to 71 s (20 atoms, 64 k-points, spin-polarised, light settings) on 4 vCPUs (Intel Xeon), summing to 11 min.", "r²SCAN+U single point, 5 runs (spin-polarised): from 17 s (20 atoms, 128 k-points) to 2.2 min (40 atoms, 128 k-points) on 16 vCPUs, summing to 4.6 min.", "r²SCAN+U search for the lowest filling of the orbitals (10 atoms, 16 k-points, spin-polarised, light settings): 31 s on 4 vCPUs (Intel Xeon).", "r²SCAN+U relaxation, 5 runs (spin-polarised): from 21 s (10 atoms, 6×6×6 k-mesh, 6 steps) to 21 min (40 atoms, 72 k-points, 15 steps) on 16 vCPUs, summing to 28 min.", "r²SCAN+U single point with band energies (10 atoms, 245 k-points, bands at 96 k-points, spin-polarised): 30 s on 16 vCPUs (Intel Xeon).", "r²SCAN+U single point with band energies, 3 runs (10 atoms, spin-polarised): from 36 s (75 k-points, bands at 17 k-points) to 49 s (245 k-points, bands at 11 k-points) on 4 vCPUs (Intel Xeon), summing to 2.2 min.", "r²SCAN+U+SOC single point with band energies (10 atoms, 75 k-points, bands at 17 k-points): 21 s on 16 vCPUs (AMD EPYC).", "Together these used 10 vCPU-hours."]}}